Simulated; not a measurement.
{"formula": "C7H8CdN4O5S", "space_group": "P2_1", "property": "orbital make-up of the electronic states", "method": {"name": "r²SCAN+rVV10, with Löwdin's projections of the states", "program": "our DFT code", "known_error": "In our tests on 61 crystals, our DFT code and VASP agreed within 0.05 eV on a centre and 1 point on a share nine times in ten, but another choice of orbitals often changes a share by 10 to 60% of itself, and typically moves a centre by 0.1 eV, or by 0.3 for an early metal's d and 0.7 for a metal's p."}, "notes": ["Our DFT code projects the states on free atoms' orbitals, made orthogonal by Löwdin's method, and our own script averages over energy, so counts and shares are approximate.", "A shell's centre is the mean energy of the middle 80% of its filled states, over all its element's atoms, and its marks are the means around their 10% and 90% points. Its count includes its share of the bonds, so a formally empty shell has one too.", "In our tests against measurement (in arXiv:1505.05245 and arXiv:2007.11150), r²SCAN put the d states of Zn and Cd 1.6 to 3.2 eV too high.", "Energies are from the valence-band top, and states are counted down to −12 eV, or −17 for Cd 4d. A shell may have gaps between its marks, so its centre is a mean and needn't be a level. Weight in a distant band can pull a mark far out, and the centre too.", "The shares of the highest filled and the lowest empty state are means over any states that are degenerate with them. Those within 0.3 eV can differ, since a flatter band nearby can outweigh that state.", "The rest of the states lies in shells that aren't named, such as most elements' outer s, or in no orbital, as between the atoms. Most metals' empty p shells aren't projected on, so their neighbours' counts and shares take in part of that weight.", "The remaining notes are on the crystal's structure and ground state.", "The gap in r²SCAN+rVV10 is typically 20 to 30% too narrow, by our tests."], "caution": "Some of these results are doubtful; see the notes after them.", "values": {"filled_shells": {"Cd 4d": {"electrons_per_atom": 10.0, "centre_eV": -5.79, "lower_mark_eV": -6.8, "upper_mark_eV": -4.0}, "C 2p": {"electrons_per_atom": 2.7, "centre_eV": -4.95, "lower_mark_eV": -10.0, "upper_mark_eV": -0.8}, "O 2p": {"electrons_per_atom": 5.0, "centre_eV": -2.76, "lower_mark_eV": -6.9, "upper_mark_eV": -0.2}, "N 2p": {"electrons_per_atom": 3.5, "centre_eV": -4.34, "lower_mark_eV": -10.3, "upper_mark_eV": -0.8}, "H 1s": {"electrons_per_atom": 0.6, "centre_eV": -6.16, "lower_mark_eV": -9.8, "upper_mark_eV": -3.3}, "S 3p": {"electrons_per_atom": 1.2, "centre_eV": -5.75, "lower_mark_eV": -7.1, "upper_mark_eV": -3.1}}, "shares_within_0.3_eV_of_the_valence_band_top_percent": {"O 2p": 82, "N 2p": 7, "C 2p": 5, "Cd 4d": 2, "the rest": 3}, "shares_within_0.3_eV_of_the_conduction_band_bottom_percent": {"C 2p": 70, "N 2p": 25, "the rest": 5}, "shares_of_the_highest_filled_state_percent": {"O 2p": 67, "N 2p": 15, "C 2p": 7, "Cd 4d": 5, "H 1s": 1, "the rest": 5}, "shares_of_the_lowest_empty_state_percent": {"C 2p": 68, "N 2p": 27, "the rest": 5}}, "structure": {"cell": {"a": 5.376, "b": 18.175, "c": 5.497, "beta": 104.32}, "sites": [["Cd", "2a", 0.1347, -0.0016, 0.1975], ["C", "2a", 0.0936, 0.3581, 0.5416], ["C", "2a", 0.093, 0.1696, 0.2964], ["C", "2a", 0.1325, 0.2451, 0.2965], ["C", "2a", 0.1829, 0.7719, 0.4512], ["C", "2a", 0.2776, 0.2751, 0.144], ["C", "2a", 0.3291, 0.1522, 0.0043], ["C", "2a", 0.3789, 0.2271, -0.0028], ["O", "2a", -0.0083, 0.0289, 0.5534], ["O", "2a", 0.2321, 0.503, 0.1258], ["O", "2a", 0.3404, 0.6124, 0.3874], ["O", "2a", 0.3131, 0.945, 0.9015], ["O", "2a", 0.4522, 0.4898, 0.5605], ["N", "2a", 0.0229, 0.2894, 0.4543], ["N", "2a", 0.0608, 0.8808, 0.3232], ["N", "2a", 0.1878, 0.1243, 0.1514], ["N", "2a", 0.2374, 0.8263, 0.3186], ["H", "2a", -0.0136, 0.1446, 0.4181], ["H", "2a", 0.2562, 0.3884, 0.5109], ["H", "2a", 0.3123, 0.3338, 0.1395], ["H", "2a", 0.2794, 0.7194, 0.4796], ["H", "2a", 0.2083, 0.9686, 0.7504], ["H", "2a", 0.4059, 0.1141, 0.8901], ["H", "2a", 0.4972, 0.2482, 0.8793], ["H", "2a", 0.5126, 0.4632, 0.0892], ["S", "2a", 0.2626, 0.5356, 0.3826]], "relaxed_in": "r²SCAN+rVV10", "starting_structure": "a measured one from the Crystallography Open Database"}, "ground_state": {"method": "r²SCAN+rVV10", "program": "our DFT code", "energy_above_hull_meV_per_atom": 221, "magnetic_order": "none"}, "notes_on_the_results": {"notes": ["What a shell has below the lowest energy that is counted, as in the 2s bands of N, O and F, is left out, so its count can be short. That limit may run through a band here, so the marks and centres of N 2p may depend on it.", "The remaining notes are on the crystal's structure and ground state.", "The crystal's relaxation moved far from the starting structure."]}, "run_times": {"this_property": ["Our DFT code, r²SCAN+rVV10 single point with density of states (52 atoms, 75 k-points, 363-point k-mesh for the density of states): 3.1 min on 16 vCPUs (AMD EPYC)."]}}